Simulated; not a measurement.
{"material": "amorphous Al₅₇Si₂₆B₁₀Y₇ oxide", "family": "silicate glasses and oxynitrides", "design": {"base": "Al", "second": "Si", "second_percent": 26, "third": "Y", "third_percent": 7, "fourth": "B", "fourth_percent": 10, "nitrogen": 0}, "nominal_atomic_percent": {"Al": 21.67, "B": 3.8, "O": 61.98, "Si": 9.89, "Y": 2.66}, "method": "One cell of this glass, which learned potentials quenched from the melt and DFT then relaxed. One cell's values scatter about the glass's. Springs kept the hot anions from pairing. So fast a quench leaves more disorder than a real glass has, and the composition may really crystallise or unmix. VASP then calculated the cells in r²SCAN+rVV10 at one k-point, without spin. A cell counts as relaxed if no force is over 0.15 eV/Å. A learned potential proposes how the ions follow a strain or a field, and directions in which it slides are pinned. That can leave one cell's modulus a fifth too high. The moduli are Voigt's averages, an upper bound. Neighbours are counted within 1.32 times the cation's usual distance to its three nearest anions, and their means are over the cations. The mean bond length averages each kind of bond's median. The formation energy is from the elements' crystals and molecules, whose runs had their own cutoff and k-meshes, with no correction. The electrons' responses are plain r²SCAN's. The spectrum is of independent electrons on a finer mesh, with the empty bands raised by HSE06's shift. Tauc's line is fitted where α is 30,000 to 200,000 per cm, and no gap is given where it ends well below the cells' lowest transitions. The index is at 633 nm, from ε∞ in a finite field, with that spectrum's dispersion.", "check_against_measurements": {"summary": "Against measurements on dense films and bulk glasses of oxides and oxynitrides, this method's mean error, and its root-mean-square error in a change, were: density 1% low and 5% (45 cases); Young's modulus 18% low and 21% (29 cases); index 1% high and 3% (34 cases); dielectric constant κ 3% low and 37% (76 cases); Tauc gap 13% low and 23% (31 cases, and 1 with no value). Over amorphous materials of all sorts, they were 1% high and 2% for 50 bond lengths, and 1% high and 13% for 53 coordination numbers. No formation energy or thermal conductivity was compared.", "properties": {"density": {"bar": "met", "least_change_taken_as_resolved": "12%"}, "Young's modulus": {"bar": "missed, with an error in a change of 21% (23% among films), against a bar of 11% and 64% for predicting no change", "least_change_taken_as_resolved": "26%"}, "refractive index": {"bar": "missed, with an error in a change of 4.1% among films, against a bar of 3.5% and 19% for predicting no change", "least_change_taken_as_resolved": "7%"}, "dielectric constant κ": {"bar": "missed, with an error in a change of 37% (45% among films), against a bar of 15% and 90% for predicting no change", "least_change_taken_as_resolved": "57%"}, "Tauc gap": {"bar": "missed, with an error in a change of 23%, against a bar of 9% and 39% for predicting no change", "least_change_taken_as_resolved": "26%"}, "mean bond length": {"bar": "missed, with an error in a change of 2.7% among films, against a bar of 2% and 22% for predicting no change", "least_change_taken_as_resolved": "4%"}, "mean coordination number": {"bar": "missed, with an error in a change of 13% (15% among films), against a bar of 10% and 69% for predicting no change", "least_change_taken_as_resolved": "17%"}}}, "atoms_in_the_cell": {"Al": 21, "B": 4, "O": 60, "Si": 9, "Y": 3}, "density_g_per_cm3": 2.787, "youngs_modulus_gpa": 84.111, "mean_coordination": 4.297, "mean_bond_length_angstrom": 1.794, "formation_energy_ev_per_atom": -3.091, "static_dielectric_constant": 6.39, "refractive_index": 1.59, "tauc_gap_ev": 6.334, "bulk_modulus_gpa": 60.609, "shear_modulus_gpa": 33.148, "electronic_dielectric_constant": 2.491, "hse06_gap_between_levels_at_gamma_ev": 5.402, "failures": [], "structure_from_the_learned_potential": {"cubic_cell_side_angstrom": 10.77, "positions_angstrom": {"Al": [[2.345, 8.44, 9.026], [10.717, 1.647, 5.06], [5.051, 6.167, 10.33], [3.358, 9.864, 7.009], [10.462, 9.041, 5.032], [7.792, 7.764, 9.838], [2.134, 0.187, 0.384], [5.323, 8.664, 9.514], [0.468, 2.233, 9.656], [5.818, 10.449, 4.956], [4.798, 7.988, 4.613], [7.055, 0.852, 8.084], [8.598, 2.263, 0.068], [6.737, 8.147, 2.862], [8.459, 0.503, 5.881], [2.085, 2.245, 6.866], [1.227, 7.739, 0.639], [0.963, 5.342, 9.975], [6.432, 5.099, 6.096], [4.905, 0.682, 2.055], [3.808, 8.684, 1.55]], "B": [[6.418, 5.806, 4.028], [9.662, 7.742, 7.62], [6.887, 10.627, 10.719], [9.163, 5.425, 7.184]], "O": [[1.552, 2.083, 5.263], [4.364, 9.451, 5.658], [7.863, 8.665, 1.681], [1.297, 8.705, 4.543], [6.177, 7.108, 9.237], [6.893, 9.372, 9.98], [9.481, 8.55, 3.694], [6.616, 4.47, 4.359], [10.245, 10.757, 5.44], [7.944, 3.936, 0.309], [9.317, 2.16, 6.107], [8.09, 0.643, 4.139], [7.997, 1.979, 1.844], [6.69, 0.377, 6.307], [10.294, 1.868, 3.262], [2.295, 7.948, 2.149], [5.808, 6.489, 5.073], [1.059, 3.839, 2.483], [5.092, 4.951, 0.807], [6.83, 6.326, 2.877], [4.958, 8.248, 2.758], [1.817, 1.573, 1.56], [4.547, 2.879, 8.961], [1.496, 7.005, 9.569], [3.392, 0.928, 7.366], [2.054, 9.169, 10.624], [3.253, 1.137, 10.089], [0.872, 6.266, 3.513], [1.267, 5.891, 0.943], [3.537, 10.416, 1.494], [10.027, 5.212, 10.002], [9.657, 5.241, 1.888], [3.841, 5.286, 9.326], [9.554, 10.58, 1.973], [3.297, 7.077, 4.488], [10.017, 6.451, 7.422], [5.224, 4.677, 7.153], [4.431, 7.831, 0.087], [6.519, 8.884, 4.463], [10.314, 2.486, 0.687], [3.99, 8.863, 8.418], [5.477, 0.359, 8.766], [7.909, 5.622, 6.753], [7.983, 6.508, 0.208], [8.65, 0.187, 7.668], [5.2, 0.651, 3.718], [7.371, 2.595, 7.797], [2.748, 3.775, 7.313], [9.495, 2.384, 9.168], [4.903, 2.393, 1.587], [1.758, 9.38, 7.637], [1.538, 3.667, 9.972], [6.108, 10.681, 1.007], [10.427, 8.23, 1.144], [9.693, 4.206, 7.431], [0.808, 1.725, 7.924], [0.653, 0.504, 10.146], [9.142, 8.206, 8.809], [7.631, 0.87, 10.14], [9.987, 8.653, 6.685]], "Si": [[8.958, 2.792, 7.633], [1.957, 7.491, 3.749], [0.461, 5.336, 2.274], [4.181, 1.286, 8.795], [8.932, 5.253, 0.38], [9.383, 8.94, 2.136], [8.837, 0.997, 2.799], [0.519, 2.395, 1.978], [4.054, 4.236, 8.085]], "Y": [[10.632, 10.441, 8.216], [6.49, 3.787, 2.075], [3.524, 3.377, 0.293]]}}, "structure_relaxed_by_dft": {"cubic_cell_side_angstrom": 10.757, "positions_angstrom": {"Al": [[2.335, 8.426, 9.005], [10.711, 1.641, 5.053], [5.045, 6.16, 10.32], [3.347, 9.858, 7.001], [10.454, 9.027, 5.021], [7.781, 7.76, 9.828], [2.133, 0.18, 0.383], [5.314, 8.648, 9.5], [0.46, 2.233, 9.643], [5.809, 10.432, 4.959], [4.803, 7.968, 4.624], [7.043, 0.873, 8.069], [8.58, 2.27, 0.069], [6.742, 8.14, 2.869], [8.448, 0.496, 5.865], [2.077, 2.247, 6.852], [1.233, 7.724, 0.627], [0.96, 5.334, 9.949], [6.444, 5.089, 6.109], [4.882, 0.682, 2.055], [3.811, 8.664, 1.561]], "B": [[6.445, 5.804, 4.038], [9.653, 7.727, 7.608], [6.867, 10.625, 10.701], [9.184, 5.406, 7.184]], "O": [[1.563, 2.07, 5.242], [4.361, 9.434, 5.658], [7.844, 8.679, 1.675], [1.308, 8.692, 4.545], [6.17, 7.097, 9.223], [6.885, 9.365, 9.965], [9.48, 8.537, 3.675], [6.635, 4.46, 4.37], [10.242, 10.74, 5.428], [7.923, 3.938, 0.307], [9.299, 2.157, 6.074], [8.081, 0.61, 4.125], [7.979, 1.978, 1.842], [6.679, 0.386, 6.299], [10.276, 1.857, 3.258], [2.293, 7.928, 2.144], [5.824, 6.482, 5.086], [1.051, 3.829, 2.486], [5.084, 4.946, 0.811], [6.854, 6.323, 2.883], [4.961, 8.225, 2.767], [1.819, 1.571, 1.554], [4.528, 2.887, 8.953], [1.491, 6.994, 9.555], [3.373, 0.929, 7.363], [2.047, 9.157, 10.601], [3.255, 1.129, 10.089], [0.871, 6.254, 3.512], [1.268, 5.874, 0.936], [3.522, 10.391, 1.504], [10.011, 5.209, 9.989], [9.64, 5.235, 1.887], [3.826, 5.297, 9.317], [9.552, 10.572, 1.951], [3.304, 7.05, 4.482], [10.036, 6.438, 7.422], [5.208, 4.677, 7.139], [4.429, 7.821, 0.094], [6.526, 8.875, 4.472], [10.295, 2.48, 0.687], [3.98, 8.874, 8.414], [5.474, 0.378, 8.752], [7.922, 5.607, 6.766], [7.969, 6.517, 0.224], [8.644, 0.216, 7.656], [5.179, 0.63, 3.718], [7.368, 2.611, 7.777], [2.73, 3.778, 7.305], [9.476, 2.393, 9.166], [4.889, 2.392, 1.599], [1.745, 9.366, 7.617], [1.531, 3.656, 9.96], [6.078, 10.681, 0.997], [10.414, 8.217, 1.121], [9.72, 4.183, 7.406], [0.788, 1.73, 7.902], [0.655, 0.508, 10.132], [9.134, 8.194, 8.8], [7.614, 0.886, 10.126], [9.945, 8.637, 6.658]], "Si": [[8.964, 2.778, 7.614], [1.962, 7.474, 3.744], [0.46, 5.326, 2.267], [4.169, 1.293, 8.789], [8.914, 5.254, 0.378], [9.375, 8.931, 2.116], [8.826, 0.991, 2.789], [0.515, 2.385, 1.976], [4.037, 4.244, 8.077]], "Y": [[10.613, 10.42, 8.222], [6.474, 3.79, 2.084], [3.502, 3.381, 0.322]]}}, "run_times": ["melt and quench on the learned potential PET-MAD-S 1.6 (with VASP's single points, to correct its pressure), 6 runs (97 to 100 atoms): 3,266 to 5,805 s each on 4 vCPUs (AMD EPYC, Intel Xeon).", "r²SCAN+rVV10 relaxation in VASP, 6 runs (97 to 100 atoms): 222 to 500 s each on 16 vCPUs (AMD EPYC, Intel Xeon).", "r²SCAN response to a field in VASP, 4 runs (97 to 100 atoms): 670 to 1,412 s each on 16 vCPUs (AMD EPYC, Intel Xeon).", "r²SCAN+rVV10 force constants in VASP, 4 runs (97 to 100 atoms): 441 to 550 s each on 16 vCPUs (AMD EPYC, Intel Xeon).", "r²SCAN+rVV10 elastic constants in VASP, 6 runs (97 to 100 atoms): 521 to 1,017 s each on 16 vCPUs (AMD EPYC, Intel Xeon).", "HSE06 levels in VASP, 4 runs (97 to 100 atoms): 189 to 1,157 s each on 16 vCPUs (AMD EPYC, Intel Xeon).", "r²SCAN optical spectrum in VASP, 4 runs (97 to 100 atoms): 539 to 848 s each on 16 vCPUs (AMD EPYC, Intel Xeon)."]}